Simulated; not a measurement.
{"formula": "WFeCo2", "space_group": "Fm-3m", "property": "magnetic ground state among collinear orders", "method": {"name": "r²SCAN", "program": "dft", "known_error": "On metals of V to Ni other than oxides and halides in our tests, it told rightly whether a magnet has a net moment or is an antiferromagnet in 82 of 96, made strong magnets' net moments 14% too large on average, and gave moments to 13 of 22 that have no magnetic order. Its competing phases and elements may have used any of our builds. Put on one zero, their energies agreed within 0.13 meV per atom in nine of ten, but about one magnetic run in fifty ended in another state."}, "notes": ["The moments are spins alone, and a site's is that within a sphere whose radius is about 0.4 of its atom's shortest bond.", "The values with spin–orbit coupling rest on a further run, with no atom moved and the spins started along c. All the others leave it out.", "Moments that are too large can reverse the polarisation's sign, as they do in iron.", "r²SCAN puts the magnetic metals Cr, Fe and Co too low in energy beside many of their compounds, so one that has been made can seem unstable, most of all where that element is among its competing phases.", "In our tests r²SCAN made most magnetic metals' net moments too large, a few by over half. A weak moment can be several times too large, and even a large one may not be real."], "caution": "Some of these results are doubtful; see the notes after them.", "structure": {"cell": {"a": 5.839}, "sites": [["W", "4a", 0, 0, 0], ["Fe", "4b", 0.5, 0.5, 0.5], ["Co", "8c", 0.25, 0.25, 0.25]], "relaxed_in": "r²SCAN", "starting_structure": "a calculated one from the Alexandria database"}, "values": {"magnetic_order": "ferromagnetic", "kind_of_order_is_decided_in_this_method": true, "net_moment_μB_per_formula_unit": 6.34, "magnetisation_T": 1.49, "site_moments_μB": {"W": 0.04, "Fe": 3.11, "Co": 1.7}, "spin_polarisation_at_fermi_level_percent": -52, "with_spin_orbit": {"sizes_of_spin_moments_μB": {"Fe": 3.1, "Co": 1.7}, "net_spin_moment_μB_per_formula_unit": 6.31}, "without_it_on_the_same_k_points": {"sizes_of_spin_moments_μB": {"Fe": 3.1, "Co": 1.7}, "net_spin_moment_μB_per_formula_unit": 6.33}, "list_of_orders": [{"order": "parallel spins", "energy_meV_per_magnetic_atom": 0}, {"order": "spins opposed in 1/4 of the Co–Fe pairs at 2.53 Å, none of the Co–Co pairs at 2.86 Å and half at 2.94 Å", "energy_meV_per_magnetic_atom": 72}, {"order": "spins opposed in 1/4 of the Co–Fe pairs at 2.53 Å, half of the Co–Co pairs at 2.86 Å and half at 2.94 Å", "energy_meV_per_magnetic_atom": 77}, {"order": "Co opposed to Fe (spins opposed in all of the Co–Fe pairs at 2.53 Å, none of the Co–Co pairs at 2.86 Å and none at 2.94 Å) (1.4 μB on Co)", "energy_meV_per_magnetic_atom": 340}]}, "ground_state": {"method": "r²SCAN", "program": "dft", "energy_above_hull_meV_per_atom": 202}, "notes_on_the_results": {"notes": ["By their coarse meshes of k-points, the list's energies can be several meV off.", "The polarisation is averaged over about 0.1 eV, and is negative since it favours the minority spin.", "The crystal's relaxation moved far from the starting structure.", "The crystal's relaxation began in space group I4/mmm with 4 atoms in the primitive cell, and ended within 0.03 Å of the higher symmetry of space group Fm-3m.", "This is the lowest state found from 23 collinear starts. The list's distances and energies, per Fe or Co atom, are from rougher runs with fewer k-points, on one structure close to the final one. With the two compared states relaxed and with the full k-points, the best other state of short period (spins opposed in 1/4 of the Co–Fe pairs at 2.53 Å, half of Co–Co at 2.86 Å and half at 2.94 Å) lies 53 meV per Fe or Co atom higher. An order that turns over less often, as with two layers up and two down, or unevenly, as with one spin in four, lies closer to parallel spins, at +34 meV per Fe or Co atom with the full k-points, but isn't counted as the best other state. The list leaves out further states, from +152 up.", "The best other state has relaxed into a structure that differs from the ground state's by a strain of up to 2.3% and shifts of up to 0.07 Å. A start with parallel spins that is relaxed from there reaches no clearly lower form."]}}